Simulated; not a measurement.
{"series": "XPS lines: interstitial H in a stack of Al₂O₃ on Si(001), by its depth at interface 2, the lower (001) face of Si under Al₂O₃", "what_changes": "its depth. The atom with the hole differs too, as each member says", "about": "These values are gathered from the members' own records, and the series may have further members that aren't given here. A pair of members is compared in the methods that have both. The methods disagree on it if two put it in opposite orders, each by more than any stated margin, and it's otherwise too close to tell if one is within that margin. Signs are counted likewise. A percentage is null where the mean size is within the margin. Agreement between methods doesn't show that they're right.", "quantities": [{"quantity": "the change that the defect makes in an atom's Si 2p binding energy, in eV, with the defect in charge +1", "methods_and_checks": ["XPS binding energies by ΔSCF in VASP 6.6.1, with plane waves to 420 eV and PAW potentials, in the screened hybrid HSE06, the meta-GGA r²SCAN and the GGA PBEsol, each self-consistent. A binding energy is the total energy with one core electron taken from one atom, less the ground state's, with the atoms held. The valence electrons relax about the hole. The hole is spherical and has no spin, and the other core electrons are frozen, so there are no multiplets, spin–orbit splittings, satellites or widths. The structures were relaxed beforehand in our DFT code's HSE06. The runs have the one k-point (¼, ¼, ¼). The electron leaves the cell, and the hole's periodic images are removed by this study's own solution of Komsa and Pasquarello's model, with the layers' calculated optical permittivities. That leaves a lone hole at its nearest interface, with the thick layer on each side going on for ever, and with any layer of under 8.5 Å between them as it is. No layer has free carriers. The defect has the lowest form that a search found near its site, from starts that were built by rule or proposed by learned potentials. It's named as it was built, and its bonds show what it became. Only a few of the added and near atoms have a hole. Most near ones were picked for a bond to an added atom or for the largest change of their potential in our DFT code, so they aren't typical. Each charge has the spin that a search for lower electronic states found in our DFT code, and keeps it with the hole. Of the charges that stayed at the defect, those given are up to three that HSE06 has lowest as the Fermi level crosses the gap of Si, with the one at its top, and the neutral one of a bare O vacancy. None under −4 was tried, and those over +4 only for some impurities and added protons. The defect's own images are removed by that model too, with static permittivities, and its cell is lined up with the clean stack at the far atoms. Each binding energy is calculated as a difference from the same line in a gas, and put on an absolute scale by the measured Si 2p at 107.3 eV in SiH₄ (as given in Ozaki, arXiv:1607.05544, 2016). A shift uses no measured value. The valence edge of Si is its bulk's, at the layer's middle in the clean stack, in each functional's own bands, and a crystal's includes spin–orbit coupling. Its distance from this cell's last filled level is our DFT code's, with r²SCAN's for PBEsol. A measurement from the Fermi level is higher by that level's height over the edge. Against measurements, this study's HSE06 values (r²SCAN's at metals) were off on average by 0.32 eV (28.4%) in 55 shifts of atoms at interfaces or defects (with the right sign in 50 of the 51 of 0.3 eV or more), 0.33 eV (12.1%) in 16 shifts between layers (with the right sign in 16 of the 16 of 0.3 eV or more) and 0.42 eV (42% of a typical shift of 1 eV) in 38 lines counted from another element's or from a metal's Fermi level. Our marks are 25% with nine right signs in ten for each of the first two groups, and 0.5 eV for the third. By those, the first misses. Without GeO₂'s values, whose miss led us to change Ge's PAW file, the first group was 0.29 eV (26.6%) off, and the first misses. 49 more measured values have no calculated one. A measured peak's assignment to a bonding is itself often inferred, and some were measured on another shell, as Ga's and Ge's 3d. Of the shifts in the first two groups, Si's 36 were 0.20 eV (10.8%) off. As a test of the frozen core, HSE06's shifts between gas molecules were set against all-electron ΔSCF in PySCF: Si 2p was, on average over 5 shifts, 0.26 eV (12%) too large. Each value is one atom's, in one small model, and atoms of one bonding differ by a few tenths of an eV in a glass. The core is frozen but for the hole."], "members": [{"member": "interstitial H, 1.5 Å into the amorphous Al₂O₃ from interface 2: Si1, 4.4 Å from the defect's centre, with bonds to two O and two Si", "HSE06": 0.31, "r²SCAN": 0.27, "PBEsol": 0.2}, {"member": "interstitial H, 7.8 Å into the Si from interface 2: Si43, bonded to the added H, with bonds to three Si and one H", "HSE06": 1.13}, {"member": "interstitial H, 7.8 Å into the Si from interface 2: Si49, 4.1 Å from the defect's centre, with bonds to four Si", "HSE06": 0.38, "r²SCAN": 0.36, "PBEsol": 0.31}, {"member": "interstitial H, 7.8 Å into the Si from interface 2: Si52, bonded to the added H, with bonds to three Si and one H", "HSE06": 1.13}], "agreement": {"margin": 0.1, "all methods": {"on_each_member's_sign": {"agree": 2, "disagree": 0}, "on_each_pair's_order": {"agree": 0, "disagree": 0, "too_close_to_tell": 1}}, "r²SCAN against HSE06": {"on_each_member's_sign": {"agree": 2, "disagree": 0}, "on_each_pair's_order": {"agree": 0, "disagree": 0, "too_close_to_tell": 1}, "mean_difference": -0.03, "mean_absolute_difference_as_percent_of_the_mean_size": 8.7, "mean_absolute_difference_in_changes_between_members_as_percent_of_their_mean_size": null}, "PBEsol against HSE06": {"on_each_member's_sign": {"agree": 2, "disagree": 0}, "on_each_pair's_order": {"agree": 0, "disagree": 0, "too_close_to_tell": 1}, "mean_difference": -0.09, "mean_absolute_difference_as_percent_of_the_mean_size": 26.1, "mean_absolute_difference_in_changes_between_members_as_percent_of_their_mean_size": null}}}, {"quantity": "the change that the defect makes in an atom's Si 2p binding energy, in eV, with the defect in charge −1", "methods_and_checks": ["XPS binding energies by ΔSCF in VASP 6.6.1, with plane waves to 420 eV and PAW potentials, in the screened hybrid HSE06, the meta-GGA r²SCAN and the GGA PBEsol, each self-consistent. A binding energy is the total energy with one core electron taken from one atom, less the ground state's, with the atoms held. The valence electrons relax about the hole. The hole is spherical and has no spin, and the other core electrons are frozen, so there are no multiplets, spin–orbit splittings, satellites or widths. The structures were relaxed beforehand in our DFT code's HSE06. The runs have the one k-point (¼, ¼, ¼). The electron leaves the cell, and the hole's periodic images are removed by this study's own solution of Komsa and Pasquarello's model, with the layers' calculated optical permittivities. That leaves a lone hole at its nearest interface, with the thick layer on each side going on for ever, and with any layer of under 8.5 Å between them as it is. No layer has free carriers. The defect has the lowest form that a search found near its site, from starts that were built by rule or proposed by learned potentials. It's named as it was built, and its bonds show what it became. Only a few of the added and near atoms have a hole. Most near ones were picked for a bond to an added atom or for the largest change of their potential in our DFT code, so they aren't typical. Each charge has the spin that a search for lower electronic states found in our DFT code, and keeps it with the hole. Of the charges that stayed at the defect, those given are up to three that HSE06 has lowest as the Fermi level crosses the gap of Si, with the one at its top, and the neutral one of a bare O vacancy. None under −4 was tried, and those over +4 only for some impurities and added protons. The defect's own images are removed by that model too, with static permittivities, and its cell is lined up with the clean stack at the far atoms. Each binding energy is calculated as a difference from the same line in a gas, and put on an absolute scale by the measured Si 2p at 107.3 eV in SiH₄ (as given in Ozaki, arXiv:1607.05544, 2016). A shift uses no measured value. The valence edge of Si is its bulk's, at the layer's middle in the clean stack, in each functional's own bands, and a crystal's includes spin–orbit coupling. Its distance from this cell's last filled level is our DFT code's, with r²SCAN's for PBEsol. A measurement from the Fermi level is higher by that level's height over the edge. Against measurements, this study's HSE06 values (r²SCAN's at metals) were off on average by 0.32 eV (28.4%) in 55 shifts of atoms at interfaces or defects (with the right sign in 50 of the 51 of 0.3 eV or more), 0.33 eV (12.1%) in 16 shifts between layers (with the right sign in 16 of the 16 of 0.3 eV or more) and 0.42 eV (42% of a typical shift of 1 eV) in 38 lines counted from another element's or from a metal's Fermi level. Our marks are 25% with nine right signs in ten for each of the first two groups, and 0.5 eV for the third. By those, the first misses. Without GeO₂'s values, whose miss led us to change Ge's PAW file, the first group was 0.29 eV (26.6%) off, and the first misses. 49 more measured values have no calculated one. A measured peak's assignment to a bonding is itself often inferred, and some were measured on another shell, as Ga's and Ge's 3d. Of the shifts in the first two groups, Si's 36 were 0.20 eV (10.8%) off. As a test of the frozen core, HSE06's shifts between gas molecules were set against all-electron ΔSCF in PySCF: Si 2p was, on average over 5 shifts, 0.26 eV (12%) too large. Each value is one atom's, in one small model, and atoms of one bonding differ by a few tenths of an eV in a glass. The core is frozen but for the hole."], "members": [{"member": "interstitial H, 0.9 Å into the Si from interface 2: Si1, bonded to the added H, with bonds to two Si, one H and one O"}, {"member": "interstitial H, 7.4 Å into the Si from interface 2: Si43, 5.8 Å from the defect's centre, with bonds to four Si", "HSE06": -0.28, "r²SCAN": -0.27, "PBEsol": -0.22}, {"member": "interstitial H, 7.4 Å into the Si from interface 2: Si49, bonded to the added H, with bonds to four Si and one H", "HSE06": -0.49, "r²SCAN": -0.48, "PBEsol": -0.43}, {"member": "interstitial H, 7.4 Å into the Si from interface 2: Si52, 5.6 Å from the defect's centre, with bonds to four Si", "HSE06": -0.35, "r²SCAN": -0.33, "PBEsol": -0.29}]}]}